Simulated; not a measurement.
{"formula": "MnZn6Al", "space_group": "P4/mmm", "property": "Bader charges", "method": {"name": "r²SCAN, with Bader's analysis of the density", "program": "our DFT code", "known_error": "In our tests on over 100 crystals, our DFT code's and VASP's mean charges of an element differed by 0.01 e in the median, and by about 0.3 e at most, in perchlorates, where our DFT code's match a calculation with all the electrons."}, "notes": ["A Bader charge is not an oxidation state: in a salt it's usually smaller, and in an alloy it also counts how the atoms share the space.", "Our own script averages the atoms' charges, and gives any maximum of the density on a bond between two like atoms of a non-metal or metalloid to those atoms.", "Electrons between the atoms, as in an electride, count as an atom's unless the density has a maximum there.", "The remaining notes are on the crystal's structure and ground state.", "r²SCAN can give a metal moments that are too large, or that the real one lacks, and can choose the wrong order."], "caution": "The crystal's structure or ground state is in some doubt; see the notes after the results.", "values": {"mean_charges_e": {"Mn": 0.46, "Zn": -0.22, "Al": 0.86}, "mean_basin_volumes_Å3": {"Mn": 13.0, "Zn": 15.0, "Al": 11.9}}, "structure": {"cell": {"a": 5.459, "c": 3.863}, "sites": [["Mn", "1a", 0, 0, 0], ["Zn", "2f", 0, 0.5, 0], ["Zn", "4k", 0.2462, 0.2462, 0.5], ["Al", "1c", 0.5, 0.5, 0]], "relaxed_in": "r²SCAN", "starting_structure": "a calculated one from the Alexandria database"}, "ground_state": {"method": "r²SCAN", "program": "our DFT code", "energy_above_hull_meV_per_atom": 72, "magnetic_order": "antiferromagnetic"}, "notes_on_the_results": {"notes": ["The remaining notes are on the crystal's structure and ground state.", "In its magnetic order, a distortion strains the crystal by up to 1.3%, which is averaged out in the structure that is given."]}, "run_times": {"this_property": ["Our DFT code, r²SCAN single point with Bader charges (16 atoms, 420 k-points, spin-polarised): 18 s on 16 vCPUs (AMD EPYC)."]}}